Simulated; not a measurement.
{"formula": "LiTaO3", "space_group": "Pnma", "property": "spin–orbit splittings at the band edges", "method": {"name": "r²SCAN with spin–orbit coupling", "program": "dft", "known_error": "In our tests on 11 semiconductors with no atom heavier than tellurium, r²SCAN's split-off energies were typically 5% under the measured ones (in Carrier and Wei, arXiv:cond-mat/0403409), while its gaps are usually too narrow, and its spin splittings have had only one test against measurement (Sakano et al., arXiv:1205.3005)."}, "notes": ["The bands, and so the gap, were made self-consistent with spin–orbit coupling, with no atom moved.", "The crystal has an inversion, which with time reversal keeps every level twofold, so no band's spins are split.", "Coordinates of k are in the reciprocal axes of the conventional cell.", "The remaining notes are on the crystal's structure and ground state.", "A crystal with this formula and space group has been made, but this one began from another, predicted structure, and needn't have the same arrangement of atoms.", "In a wide-gap oxide of Ti, V, Nb, Ta, Mo or W, the gap in r²SCAN is typically 0 to 15% below the measured edge of absorption, by our tests."], "values": {"r²SCAN_gap_without_the_coupling_eV": 3.75, "r²SCAN_gap_with_the_coupling_eV": 3.67, "valence_top_at": "near k = (0, 0.33, 0.12)", "conduction_bottom_at": "Γ", "valence_spin_splitting_meV": 0, "valence_spin_splitting_coefficient_α_eV_Å": 0, "conduction_spin_splitting_meV": 0, "conduction_spin_splitting_coefficient_α_eV_Å": 0}, "measured": ["Measured on LiTaO3 (R3c): band gap 4.8 eV.", "Measured on LiTaO3 (R3c): band gap 4.7 eV."], "structure": {"cell": {"a": 5.415, "b": 7.533, "c": 5.176}, "sites": [["Li", "4c", 0.0014, 0.25, 0.4992], ["Ta", "4a", 0, 0, 0], ["O", "4c", 0.4681, 0.25, 0.6169], ["O", "8d", 0.1913, 0.559, 0.6855]], "relaxed_in": "r²SCAN", "starting_structure": "a calculated one from the Open Quantum Materials Database"}, "ground_state": {"method": "r²SCAN", "program": "dft", "energy_above_hull_meV_per_atom": 23, "magnetic_order": "none"}, "notes_on_the_results": {"notes": ["Without the coupling, neither edge is a threefold level that lies clear of the other bands, so no split-off energy is given.", "The remaining notes are on the crystal's structure and ground state.", "The crystal lies 23 meV per atom above another structure of this formula, a measured one (COD 2101846) in space group R3c."]}, "run_times": {"this_property": ["r²SCAN+SOC single point with band energies (20 atoms, 54 k-points, with a search for the band edges over many further k-points): 8 s on 16 vCPUs (AMD EPYC)."]}}